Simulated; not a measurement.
{"formula": "LaMgAuTe3", "space_group": "P2_1/m", "property": "band gap under pressure", "method": {"name": "r²SCAN+rVV10, from cells of slightly less and more volume with the shape and atoms relaxed, at 0 K", "program": "dft", "known_error": "In our tests of r²SCAN on nine mostly stiff crystals without moments, the gap's dE/d ln V was on average 1.0 eV from the measured one and its dE/dP 7 meV per GPa, though a soft crystal's error per GPa can be many times that."}, "notes": ["The remaining notes are on the crystal's structure and ground state.", "The ground state's two gaps alone don't show whether spin–orbit coupling has inverted the bands.", "Without spin–orbit coupling, a narrow gap in r²SCAN+rVV10 of a compound of Sb, Te, Hg or Tl can be too wide as well as too narrow."], "caution": "Some of these results are doubtful; see the notes after them.", "values": {"gap_slope_with_pressure_meV_per_GPa": -69.0, "gap_slope_with_log_volume_eV": 2.89, "least_direct_gap_slope_with_log_volume_eV": 2.91, "hydrostatic_bulk_modulus_GPa": 41.9}, "structure": {"cell": {"a": 8.29, "b": 4.287, "c": 9.812, "beta": 100.94}, "sites": [["La", "2e", 0.1874, 0.25, 0.267], ["Mg", "2e", 0.6606, 0.25, 0.1538], ["Au", "2e", 0.0791, 0.25, 0.5793], ["Te", "2e", 0.0931, 0.25, 0.8637], ["Te", "2e", 0.5826, 0.25, 0.8524], ["Te", "2e", 0.714, 0.25, 0.4707]], "relaxed_in": "r²SCAN+rVV10", "starting_structure": "a calculated one from the Alexandria database"}, "ground_state": {"method": "r²SCAN+rVV10", "program": "dft", "energy_above_hull_meV_per_atom": 67, "band_gap_eV": 0.2, "band_gap_with_spin_orbit_eV": 0.11, "magnetic_order": "none"}, "notes_on_the_results": {"notes": ["With 1% less and more volume (steps of 0.01 in ln V), and the shape and atoms relaxed, the pressure changes by +0.43 and −0.41 GPa, which is a bulk modulus of 41.9 GPa. Each 1% of volume changes a by 0.45%, b by 0.18% and c by 0.33%, and the angles too.", "The r²SCAN+rVV10 gap changes by −28 meV when squeezed and by +30 meV when stretched, so dE/d ln V is 2.89 eV and dE/dP is −69.0 meV per GPa.", "The least direct gap changes by −28 meV when squeezed and by +30 meV when stretched, so its dE/d ln V is 2.91 eV and its dE/dP is −69.4 meV per GPa.", "Spin–orbit coupling may invert the bands, and these values, which leave it out, could then be far off."]}, "run_times": {"this_property": ["r²SCAN+rVV10 relaxation in a fixed cell, 9 runs (12 atoms, 120 k-points): from 11 s (1 step) to 33 s (5 steps) on 16 vCPUs (AMD EPYC), summing to 3.2 min.", "r²SCAN+rVV10 single point with band energies, 3 runs (12 atoms, 72 k-points): from 17 s (bands at 137 k-points) to 20 s (bands at 121 k-points) on 16 vCPUs (AMD EPYC), summing to 54 s.", "Together these used 65 vCPU-minutes."]}}